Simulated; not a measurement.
{"formula": "AsTeAt", "space_group": "P3m1", "property": "one free layer's structure and bands, and the energy to peel it off the crystal", "method": {"name": "r²SCAN+rVV10, with HSE06 for the gap that is marked so", "program": "dft", "known_error": "In our tests its exfoliation energies lay within the wide scatter of measurements for three crystals and 35% under the one measurement for a fourth, the gaps of 11 monolayers were on average a fifth narrower than tunnelling spectra give on a substrate (which itself narrows them), and the ionisation energies of three dichalcogenides were within 0.15 eV of the usual values on a substrate, so that with the narrow gaps their affinities came out 0.4 to 0.6 eV too large, while wide-gap BN's ionisation energy was 1.5 eV too small. Those tests were all without HSE06."}, "notes": ["The layer is polar, so its ionisation energies and affinities are for its lower face and then its upper one, by the heights in its structure.", "The layer's other figures leave out spin–orbit coupling.", "The layer was relaxed with about 14 Å of vacuum between its images, keeping its symmetry, and wasn't tested for distortions or unstable vibrations. Its cell is converged to about 0.3% by its stress, with any steps made between relaxations in fixed cells.", "The space group and the ground state are the bulk crystal's, as are the sizes of the errors in the later notes, though their warnings about the method hold for the layer too.", "The remaining notes are on the crystal's structure and ground state.", "Nearly all the compounds of At from which the hull is built are copies of like elements' compounds, so a missing competing phase is likelier than usual.", "Spin–orbit coupling, left out unless a result names it, is strong in At. In our r²SCAN tests it raised four astatides' formation energies by 0.2 eV per At atom, lowered KAtF₄'s by as much, and narrowed the astatides' gaps by up to 0.9 eV.", "The ground state's two gaps alone don't show whether spin–orbit coupling has inverted the bands.", "Without spin–orbit coupling, a narrow gap in r²SCAN+rVV10 of a compound of Sb, Te, Hg or Tl can be too wide as well as too narrow.", "With spin–orbit coupling a gap in r²SCAN+rVV10 is usually too narrow, unless the bands are inverted, so it needn't be nearer the real one than the gap without."], "caution": "Some of these results are doubtful; see the notes after them.", "values": {"exfoliation_energy_meV_per_Å2": 19.2, "exfoliation_energy_meV_per_atom": 93, "layer_band_gap_eV": 1.19, "layer_gap_is_direct": false, "layer_least_direct_gap_eV": 1.45, "layer_valence_top_at": "a point 0.3 of the way from Γ to K", "layer_conduction_bottom_at": "Γ", "layer_band_gap_hse06_eV": 1.46, "layer_band_gap_with_spin_orbit_eV": 0.6, "layer_ionisation_energy_eV": [5.42, 5.22], "layer_electron_affinity_eV": [4.23, 4.03], "layer_step_in_vacuum_level_eV": 0.2, "layer_magnetic_order": "none", "layer_thickness_between_outermost_nuclei_Å": 3.53, "layer_strain_when_freed_percent": -0.2, "layer_spacing_in_the_crystal_Å": 6.82, "shortest_contact_between_layers_Å": 4.04}, "structure": {"free_layer": {"layer_group_in_its_standard_setting": "p3m1", "cell": {"a": 4.082, "b": 4.082, "gamma": 120.0}, "columns": ["element", "x", "y", "height_Å"], "atoms": [["As", 0.0, 0.0, 0.234], ["Te", 0.6667, 0.3333, 1.763], ["At", 0.3333, 0.6667, -1.763]], "relaxed_in": "r²SCAN+rVV10"}, "bulk_crystal": {"cell": {"a": 4.092, "c": 6.821}, "sites": [["As", "1a", 0, 0, 0], ["Te", "1b", "1/3", "2/3", 0.2228], ["At", "1c", "2/3", "1/3", 0.7037]], "relaxed_in": "r²SCAN+rVV10", "starting_structure": "a guess, made by putting other elements into another crystal's structure, with its cell estimated from like compounds, by learned potentials and a fit to DFT's volumes"}}, "ground_state": {"method": "r²SCAN+rVV10", "program": "dft", "energy_above_hull_meV_per_atom": 9, "magnetic_order": "none"}, "notes_on_the_results": {"notes": ["Where the edges lie is less sure than the gap, since other valleys may come close.", "In HSE06, by the DFT code, at the same positions and without spin–orbit coupling or a dipole correction, the layer's gap is 1.46 eV, indirect by 0.31 eV. The crystal's gap in HSE06 is 1.18 eV.", "In the DFT code's r²SCAN+rVV10, with no dipole correction, the layer's gap is 0.60 eV with spin–orbit coupling and 1.19 eV without. The gaps alone don't show whether it has inverted the bands.", "The shortest contact between the crystal's layers is Te–At, which may be partly a chemical bond, unlike those in the van der Waals crystals of our tests.", "The remaining notes are on the crystal's structure and ground state.", "The crystal lies 9 meV per atom above another structure of this formula, one built by analogy with a form of AsSeI, in space group P2_1/m."]}, "run_times": {"this_property": ["r²SCAN+rVV10 single point, 8 runs (3 atoms): from 7 s to 35 s (both of those: 384 k-points) on 4 vCPUs, summing to 2.3 min.", "r²SCAN+rVV10 relaxation in a fixed cell, 3 runs (3 atoms, 64 k-points, cell with vacuum): from 32 s (5 steps) to 60 s (4 steps) on 4 vCPUs, summing to 2.4 min.", "r²SCAN+rVV10 single point with band energies, 6 runs (3 atoms, 36 k-points, cell with vacuum): from 20 s (bands at 48 k-points) to 29 s (bands at 60 k-points) on 4 vCPUs (Intel Xeon), summing to 2.3 min.", "HSE06 single point with band energies, 2 runs (3 atoms): 27 s (98 k-points, bands at 2 k-points, cell with vacuum) and 48 s (196 k-points, bands at 6 k-points) on 16 vCPUs.", "r²SCAN+rVV10+SOC single point with band energies (3 atoms, 36 k-points, bands at 11 k-points, cell with vacuum): 47 s on 4 vCPUs (Intel Xeon).", "r²SCAN+rVV10+SOC single point with band energies (3 atoms, 36 k-points, with a search for the band edges over many further k-points, cell with vacuum): 29 s on 16 vCPUs (AMD EPYC).", "Together these used 59 vCPU-minutes."]}}